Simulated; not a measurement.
{"formula": "C9H10BF3N3P", "space_group": "P2_1", "property": "band gap", "method": {"name": "HSE06, without phonons or spin–orbit coupling, but for the values that name the coupling", "program": "dft", "known_error": "In our tests on crystals of molecules or rare-gas atoms, HSE06's gap was 2 to 4.6 eV narrower than our G₀W₀'s and 3.8 narrower than one measured band gap, though 0.3 above one edge of absorption."}, "notes": ["HSE06's band edges were sought on its k-mesh, at points where the ground state's bands lie at or near their edges, and where its own levels pointed to a narrower gap. So a place that symmetry doesn't fix is usually taken from those bands, and is only rough.", "Coordinates of k are in the reciprocal axes of the conventional cell."], "caution": "The crystal's structure or ground state is in some doubt; see the notes after the results.", "structure": {"cell": {"a": 5.476, "b": 8.464, "c": 11.784, "beta": 94.47}, "sites": [["C", "2a", 0.0086, 0, 0.4734], ["C", "2a", 0.0841, 0.0906, 0.3834], ["C", "2a", 0.0834, 0.1749, 0.8468], ["C", "2a", 0.0697, 0.5945, 0.7277], ["C", "2a", 0.1506, 0.9931, 0.576], ["C", "2a", 0.3018, 0.176, 0.3979], ["C", "2a", 0.3696, 0.0773, 0.5899], ["C", "2a", 0.444, 0.1695, 0.5013], ["C", "2a", 0.4725, 0.2122, 0.9685], ["H", "2a", -0.0138, 0.6674, 0.7904], ["H", "2a", 0.1615, 0.4339, 0.5371], ["H", "2a", 0.091, 0.9233, 0.6457], ["H", "2a", 0.3573, 0.2494, 0.3288], ["H", "2a", 0.2535, 0.64, 0.7185], ["H", "2a", 0.3967, 0.2061, 0.0511], ["H", "2a", 0.3813, 0.7989, 0.0288], ["H", "2a", 0.3873, 0.7368, 0.4878], ["H", "2a", 0.5196, 0.5699, 0.3297], ["H", "2a", 0.4639, 0.5961, 0.056], ["B", "2a", -0.0527, 0.4906, 0.1176], ["P", "2a", 0.1047, 0.7823, 0.2468], ["N", "2a", 0.1002, 0.4339, 0.7748], ["N", "2a", 0.2786, 0.2637, 0.8841], ["N", "2a", 0.2924, 0.4089, 0.845], ["F", "2a", -0.0617, 0.4754, 0.9988], ["F", "2a", 0.2436, 0.9023, 0.8407], ["F", "2a", 0.1737, 0.4351, 0.1667]], "relaxed_in": "r²SCAN+rVV10", "starting_structure": "a measured one from the Crystallography Open Database"}, "values": {"band_gap_eV": 4.14, "gap_type": "indirect", "valence_top_at": "zone-boundary point k = (0.5, 0.5, −0.5)", "conduction_bottom_at": "zone-boundary point k = (0.5, 0, −0.5)", "least_direct_gap_eV": 4.19, "least_direct_gap_at": "near k = (0.5, 0.33, −0.5)", "band_gap_with_spin_orbit_eV": 4.14}, "ground_state": {"method": "r²SCAN+rVV10", "program": "dft", "energy_above_hull_meV_per_atom": 285, "band_gap_eV": 3.36, "magnetic_order": "none"}, "notes_on_the_results": {"notes": ["Spin–orbit coupling doesn't change the gap in r²SCAN on this structure, and so is taken not to change HSE06's.", "The remaining notes are on the crystal's structure and ground state.", "The crystal's relaxation moved far from the starting structure.", "Its volume ends 6% smaller than in the measured structure from which it began. The calculation leaves out thermal and zero-point expansion."]}, "run_times": {"this_property": ["HSE06 single point with band energies (54 atoms, 18 k-points, bands at 6 k-points): 44 s on 16 vCPUs (AMD EPYC).", "r²SCAN single point, 2 runs (54 atoms): 10 s (24 k-points) and 23 s (72 k-points) on 16 vCPUs (AMD EPYC).", "r²SCAN single point with band energies, 2 runs (54 atoms, 24 k-points): 15 s (bands at 20 k-points) and 26 s (bands at 54 k-points) on 16 vCPUs (AMD EPYC).", "r²SCAN+SOC single point with band energies (54 atoms, 24 k-points, with a search for the band edges over many further k-points): 2.1 min on 16 vCPUs (AMD EPYC).", "Together these used 65 vCPU-minutes.", "Of these, the runs added for a study of the band edges with spin–orbit coupling (methods run: r²SCAN, r²SCAN+SOC) used 53 vCPU-minutes.", "A calculation may also rest on runs that weren't added for it."]}}